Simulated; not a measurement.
{"formula": "Ba2HfVO6", "space_group": "I4/mmm", "property": "lattice thermal conductivity", "of": {"temperature_K": 600}, "method": {"name": "the phonons' Boltzmann equation with three-phonon, four-phonon and isotope scattering but none by spins, and wave-like tunnelling between branches, on forces from r²SCAN+U", "program": "The DFT code, phono3py 4.13 and FourPhonon 1.3, with our own scripts for the force constants", "known_error": "Our test against measurement left out runs that failed such a check."}, "notes": ["The crystal is taken as perfectly ordered, and any mixing of its elements on one kind of site, as in a solid solution, would usually lower the conductivity, and greatly if their masses differ widely.", "Wavevectors q are in the reciprocal axes of the conventional cell.", "The values leave out spin–orbit coupling.", "The remaining notes are on the crystal's structure and ground state.", "r²SCAN+U can choose the wrong magnetic order, or give one to a crystal that really has none.", "A U can give moments to a compound with one d electron that really has none, as it does the metal SrVO₃, and VO₂, whose ions really pair."], "caution": "Some of these results are doubtful; see the notes after them.", "structure": {"cell": {"a": 5.791, "c": 7.991}, "sites": [["Ba", "4d", 0, 0.5, 0.25], ["Hf", "2a", 0, 0, 0], ["V", "2b", 0, 0, 0.5], ["O", "4e", 0, 0, 0.2649], ["O", "8h", 0.2538, 0.2538, 0]], "relaxed_in": "r²SCAN+U (U = 1 eV on V)", "starting_structure": "a calculated one from the Alexandria database"}, "values": {"conductivity_W_per_m_K": null}, "ground_state": {"method": "r²SCAN+U", "program": "dft", "energy_above_hull_meV_per_atom": 45, "magnetic_order": "antiferromagnetic"}, "notes_on_the_results": {"notes": ["The conductivity isn't settled, since the fitted force constants miss the cubic forces by 26.0%, where the limit is 25%. That is a failure of the fit, which in a magnet or a metal can come of the electrons changing their state as the atoms move.", "The solution itself came to 3.43 W/(m K), as a mean over directions. That and the figures below may be far off, and count as no values. The force constants were fitted to the forces in 44 randomly displaced supercells, with Born charges found by perturbation theory with PBEsol+U, on the crystal as relaxed in that, with a U of 2.4 eV on V.", "By direction, the solution came to 3.27 W/(m K) in the plane of a and b, and 3.74 along c.", "The forces are those of the antiferromagnetic state that was calculated, at 0 K. Its spins or orbitals then have less symmetry than the crystal, so the fit averages the force constants over their domains, and misses the harmonic forces by 5.7%. Heat that the spins carry is left out, and so is their scattering of phonons. That scattering would lower the lattice's part, above all where the spins are disordered. In our test at 300 K, MnF₂, MnO and MnTe, and NiO and Fe₂O₃ with a U, came out at 0.7 to 1.4 times their measured conductivities, but Cr₂O₃ at 3.4 times.", "The heat capacity is 2.93 MJ/(m³ K). In displacements as large as classical thermal motion's, the cubic forces are 21% of the harmonic ones. The strongest bonds set that figure, which says little of a loosely held atom. Over all the modes, most of which carry little heat, the phonons' widths are on average 5.3% of their frequencies. Four-phonon collisions make 10% of the scattering of those that carry the heat.", "Half of the heat is carried by phonons below 78 cm⁻¹, and nine tenths below 272, in a spectrum that reaches 782. Half is carried by free paths of over 7.9 nm, in modes that hold 1.4% of the heat capacity. Half is carried by phonons that are faster than 2.9 km/s, and half by those that live longer than 3.2 ps. These medians follow whichever modes still carry the heat, so more scattering can raise them.", "By frequency, in steps of 50 cm⁻¹ from zero, the shares of the heat are 26, 33, 12, 11, 7, 4, 2 and 3%, with 3% above 400. By branch, counted from the lowest at each wavevector, the first 6 carry 15, 24, 20, 1, 1 and 1%, and the other 24 together 37%.", "These are the 8 modes with the largest shares of the heat on this mesh of 810 wavevectors, each with its number of equivalent wavevectors, its frequency, speed and lifetime, and their joint share: branch 3 at q = (1/9, 0, 0), ×4, 39 cm⁻¹, 6.0 km/s, 15 ps, 4.7%; branch 3 at q = (1/9, 0, 1/5), ×8, 67 cm⁻¹, 5.8 km/s, 6.7 ps, 4.2%; branch 2 at q = (1/9, 0, 0), ×4, 23 cm⁻¹, 3.5 km/s, 35 ps, 3.8%; branch 2 at q = (1/9, 1/9, 0), ×4, 34 cm⁻¹, 3.5 km/s, 30 ps, 2.9%; branch 3 at q = (1/9, 1/9, 1/5), ×8, 76 cm⁻¹, 5.4 km/s, 5.7 ps, 2.6%; branch 2 at q = (1/9, 1/9, 1/5), ×8, 44 cm⁻¹, 3.2 km/s, 14 ps, 2.4%; branch 2 at q = (1/9, 0, 1/5), ×8, 37 cm⁻¹, 3.2 km/s, 11 ps, 2.2%; branch 1 at q = (0, 0, 1/5), ×2, 30 cm⁻¹, 3.4 km/s, 25 ps, 1.8%. The modes nearest Γ also stand for the longer waves that the mesh misses, so their shares, and those of the lowest frequencies, depend on the mesh.", "It would be 10% higher without four-phonon scattering, the same with one isotope of each element, and the same by relaxation times. Tunnelling between modes gives 18% of it, or 0.61 W/(m K), which is left out of the shares of the heat above. Our own correction for the longest sound waves, which phono3py's mesh samples poorly, gives 10% of the conductivity. In grains of 100 nm, whose walls scatter every phonon, it is 2.90 W/(m K), or 85% as much. That includes 0.61 W/(m K) of tunnelling, which was calculated again with the walls' scattering added to the modes' widths. Of the heat in those grains, tunnelling aside, half is carried below 95 cm⁻¹ and nine tenths below 296, and the lowest three branches carry 52%. With tunnelling, the conductivity within such a grain is 2.74 W/(m K) along a, 2.74 along b and 3.24 along c. Tunnelling isn't calculated again for the mean values without four-phonon scattering and with one isotope of each element, but is held at 0.61 W/(m K).", "By the fitted force constants, the lowest optical mode at Γ is 127 cm⁻¹, moving the atoms mostly perpendicular to c, with 100% of its kinetic energy on Ba; and the lowest mode of the waves that double the cell, at q = (1/2, 0, 1/2), is 89 cm⁻¹, moving the atoms mostly perpendicular to c, with 69% of its kinetic energy on Ba and 27% on Hf. A mode can be low because its atoms are heavy, so these shares needn't show which atom is held most loosely.", "At 600 K its phonons are strongly damped. Heat then also shifts their frequencies, which is left out, and can change the value by a third or more.", "A separate calculation of its harmonic spectrum, by frozen waves, found no imaginary mode at its own wavevectors.", "The remaining notes are on the crystal's structure and ground state.", "The lowest calculated mixture of competing phases rests on the fitted energy of V, with which that metal's compounds are usually off by 0.1 eV for each of its atoms, and seldom by over 0.3. Alloys and other metal-rich compounds of V are left out in r²SCAN+U, and one of them might lower the mixture."]}, "run_times": {"this_property": ["Drawing of randomly displaced supercells: 1 s on 4 vCPUs (Intel Xeon).", "r²SCAN+U single point, 48 runs (spin-polarised): from 34 s (60 atoms, 2×2×2 k-mesh) to 7.7 min (100 atoms, 2×2×2 k-mesh) on 16 vCPUs, summing to 2.1 h.", "PBEsol+U single point, 4 runs (20 atoms, 32 k-points, spin-polarised): from 6 s (light settings) to 17 s on 4 vCPUs, summing to 43 s.", "PBEsol+U single point (20 atoms, 256 k-points, spin-polarised): 10 s on 16 vCPUs (AMD EPYC).", "PBEsol+U search for the lowest filling of the orbitals, 2 runs (20 atoms, spin-polarised, light settings): 4 s (16 k-points) and 37 s (8 k-points) on 4 vCPUs.", "PBEsol+U relaxation, 2 runs (20 atoms, spin-polarised): 23 s (150 k-points, 2 steps) and 38 s (72 k-points, 8 steps) on 16 vCPUs (Intel Xeon).", "PBEsol+U single point with band energies, 3 runs (20 atoms, 150 k-points, spin-polarised): from 14 s (bands at 7 k-points) to 42 s (bands at 110 k-points) on 16 vCPUs (Intel Xeon), summing to 84 s.", "PBEsol+U DFPT permittivity and Born charges with their ground state (20 atoms, 150 k-points, further k-points of its own for the field's response, spin-polarised): 3.5 min on 16 vCPUs (Intel Xeon).", "phono3py and FourPhonon, phonon Boltzmann transport with three-phonon scattering and randomly sampled four-phonon processes, after a fit of force constants to given forces (10 atoms, 810 three-phonon q-points): 2.4 min on 16 vCPUs (AMD EPYC).", "Together these used 36 vCPU-hours."]}}